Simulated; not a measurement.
{"formula": "NpPO4", "space_group": "P2_1/c", "property": "orbital make-up of the electronic states", "method": {"name": "r²SCAN+U (U = 1 eV on Np), with Löwdin's projections of the states", "program": "dft", "known_error": "We haven't tested it with a U on an f shell, and without a U another choice of orbitals often changes a share by 10 to 60% of itself, and typically moves a centre by 0.1 eV, or by 0.3 for an early metal's d and 0.7 for a metal's p."}, "notes": ["The DFT code projects the states on free atoms' orbitals, made orthogonal by Löwdin's method, and our own script averages over energy, so counts and shares are approximate.", "A shell's centre is the mean energy of the middle 80% of its filled states, over all its element's atoms, and its marks are the means around their 10% and 90% points. Its count includes its share of the bonds, so a formally empty shell has one too.", "What a shell has below the lowest energy that is counted, as in the 2s bands of N, O and F, is left out, so its count can be short.", "Energies are from the valence-band top, and states are counted down to −12 eV. A shell may have gaps between its marks, so its centre is a mean and needn't be a level. Weight in a distant band can pull a mark far out, and the centre too.", "The U lowers the filled states of the shell that it acts on and raises the empty ones, so these figures depend on its size.", "In reality the 5f states of Np are much changed by spin–orbit coupling and by correlation, which are left out, so their figures are only a rough guide.", "The shares of the highest filled and the lowest empty state are means over any states that are degenerate with them. Those within 0.3 eV can differ, since a flatter band nearby can outweigh that state.", "The rest of the states lies in shells that aren't named, such as most elements' outer s, or in no orbital, as between the atoms. Most metals' empty p shells aren't projected on, so their neighbours' counts and shares take in part of that weight.", "The d shell of Np is wide enough to take in part of the neighbours' states, so its weight in the filled states can be too high.", "The remaining notes are on the crystal's structure and ground state.", "The ground state's moments on neptunium are the spins alone, without the orbital moments that spin–orbit coupling brings. The real moments on neptunium, and their order, may be quite different, or they may vanish.", "With spin–orbit coupling a gap in r²SCAN+U is usually too narrow, so it needn't be nearer the real one than the gap without.", "r²SCAN+U can choose the wrong magnetic order, or give one to a crystal that really has none."], "caution": "The crystal's structure or ground state is in some doubt; see the notes after the results.", "values": {"filled_shells": {"Np 6d": {"electrons_per_atom": 1.1, "centre_eV": -5.95, "lower_mark_eV": -8.7, "upper_mark_eV": -3.6}, "Np 5f": {"electrons_per_atom": 4.2, "centre_eV": -0.2, "lower_mark_eV": -1.8, "upper_mark_eV": -0.1}, "P 3p": {"electrons_per_atom": 1.0, "centre_eV": -7.58, "lower_mark_eV": -8.1, "upper_mark_eV": -5.9}, "O 2p": {"electrons_per_atom": 4.9, "centre_eV": -5.23, "lower_mark_eV": -8.3, "upper_mark_eV": -3.2}}, "shares_within_0.3_eV_of_the_valence_band_top_percent": {"Np 5f": 95, "O 2p": 3, "Np 6d": 1, "the rest": 1}, "shares_within_0.3_eV_of_the_conduction_band_bottom_percent": {"Np 5f": 93, "Np 6d": 4, "O 2p": 2, "the rest": 1}, "shares_of_the_highest_filled_state_percent": {"Np 5f": 92, "O 2p": 7, "Np 6d": 1}, "shares_of_the_lowest_empty_state_percent": {"Np 5f": 89, "Np 6d": 8, "O 2p": 1, "P 3p": 1, "the rest": 2}, "other_spins_edge_below_the_valence_band_top_eV": 0.06, "other_spins_edge_above_the_conduction_band_bottom_eV": 0.09, "top_and_bottom_have_opposite_spins": false}, "structure": {"cell": {"a": 6.476, "b": 7.042, "c": 8.22, "beta": 126.42}, "sites": [["Np", "4e", 0.1828, 0.1641, 0.2833], ["P", "4e", 0.3073, 0.6641, 0.1946], ["O", "4e", 0.1154, 0.6682, 0.6174], ["O", "4e", 0.1959, 0.5072, 0.252], ["O", "4e", 0.3299, 0.6061, 0.0251], ["O", "4e", 0.4173, 0.2162, 0.1287]], "relaxed_in": "r²SCAN+U (U = 1 eV on Np)", "starting_structure": "a guess, made by putting other elements into another crystal's structure, and relaxing or resizing it with learned potentials"}, "ground_state": {"method": "r²SCAN+U", "program": "dft", "energy_above_hull_meV_per_atom": 0, "magnetic_order": "ferrimagnetic", "kind_of_order_is_decided_in_this_method": false}, "notes_on_the_results": {"notes": ["The remaining notes are on the crystal's structure and ground state.", "The magnetic order is undecided, since the lowest states are too close to rank with confidence.", "The gap depends on the order: in r²SCAN+U and on the same k-points, another state, with opposed spins and no net moment, has a gap that is 0.08 eV wider.", "The electrons with a U may settle in several states, and this is the lowest that a search found in this cell."]}, "run_times": {"this_property": ["r²SCAN+U single point with density of states (24 atoms, 4×4×4 k-mesh, 648-point k-mesh for the density of states, spin-polarised): 20 min on 16 vCPUs (Intel Xeon)."]}}